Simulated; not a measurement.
{"formula": "AgAlS2", "space_group": "R-3m", "property": "elastic stiffness", "method": {"name": "r²SCAN, from the stresses under strains of about 1% with the atoms relaxed, at 0 K", "program": "dft", "known_error": "In our tests of r²SCAN on semiconductors and insulators without moments, the bulk modulus was typically 6% from the measured one (167 crystals), and the shear modulus 4%, mostly too high (57)."}, "notes": ["The constants are the independent ones, in Voigt's notation, with x along a and y in the plane of a and b.", "The first three moduli are a polycrystal's, as Hill's means of Reuss's and Voigt's bounds, and they give the sound speeds and the Debye temperature. The hydrostatic bulk modulus is a single crystal's, in the limit of zero pressure. The minimum conductivity is Cahill's estimate of what vibrations alone would carry in the same solid fully disordered, at high temperature, and isn't the crystal's.", "An elastically stable crystal can still have unstable vibrations.", "The remaining notes are on the crystal's structure and ground state.", "r²SCAN puts Cu's and Ag's filled d levels too high, so such a compound's gap is typically 0.6 to 1.1 eV too narrow, and can close."], "caution": "Some of these results are doubtful; see the notes after them.", "values": {"bulk_modulus_GPa": 77.9, "shear_modulus_GPa": 22.4, "young_modulus_GPa": 61.4, "poisson_ratio": 0.37, "elastically_stable": true, "elastic_constants_GPa": {"C11": 122, "C12": 35.8, "C13": 37.5, "C33": 280, "C44": 3.9, "C14": 5.5}, "density_g_per_cm3": 4.2, "hydrostatic_bulk_modulus_GPa": 72.9, "bulk_modulus_bounds_GPa": [72.9, 82.9], "shear_modulus_bounds_GPa": [7.1, 37.8], "universal_anisotropy_index": 22, "bulk_over_shear_modulus": 3.47, "young_moduli_along_x_y_z_GPa": [95.7, 95.7, 262], "linear_compressibilities_along_x_y_z_per_TPa": [5.86, 5.86, 2.0], "longitudinal_sound_speed_km_per_s": 5.07, "transverse_sound_speed_km_per_s": 2.31, "mean_sound_speed_km_per_s": 2.6, "debye_temperature_K": 287, "minimum_lattice_thermal_conductivity_W_per_m_K": 0.74}, "measured": ["Measured on AgAlS2 (chalcopyrite, I-42d): density 3.94 g/cm³."], "structure": {"cell": {"a": 3.53, "c": 21.859}, "sites": [["Ag", "3a", 0, 0, 0], ["Al", "3b", 0, 0, 0.5], ["S", "6c", 0, 0, 0.108]], "relaxed_in": "r²SCAN", "starting_structure": "a calculated one from the Alexandria database"}, "ground_state": {"method": "r²SCAN", "program": "dft", "energy_above_hull_meV_per_atom": 57, "magnetic_order": "none"}, "notes_on_the_results": {"notes": ["The crystal is so anisotropic that its polycrystal's shear modulus, and what follows from that, is only a rough guide.", "The remaining notes are on the crystal's structure and ground state.", "The crystal lies 57 meV per atom above another structure of this formula, a measured one (COD 1509153) in space group I-42d."]}, "run_times": {"this_property": ["r²SCAN relaxation in a fixed cell for the elastic constants, 5 runs (4 atoms, 256 k-points): from 7 s (1 step) to 19 s (3 steps) on 4 vCPUs (AMD EPYC), summing to 75 s."]}}